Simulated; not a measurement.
{"formula": "IrSbS", "space_group": "Pbca", "property": "point defect", "of": {"defect": "Br on S's site"}, "method": {"name": "r²SCAN supercell at one k-point, searched from several starting structures in PBEsol, corrected for its size, and set against HSE06's band edges", "program": "VASP 6.6.1, with our DFT code for the band edges and the permittivity, and pydefect 0.10.1 for the correction"}, "notes": ["Charges from +1 to −1 were calculated, in a supercell of 96 atoms whose images lie 12.3 Å apart. There, at one mean-value k-point, away from Γ, VASP relaxed ten defect structures with PBEsol, and then, with r²SCAN, the best at each charge that the defect held. A relaxation stops, often at its first step in the second functional, once it is predicted to gain under 4 meV more in the first or 8 meV in the second, and that gain is counted. One that runs out of steps may have up to 50 meV left. The size correction (after Kumagai and Oba) uses a static permittivity of 17.3 to 19.3 by axis.", "Br₂ is taken as no richer than at 1000 K and 1 bar, and all else is at 0 K.", "The remaining notes are on the crystal's structure and ground state.", "The gap in r²SCAN is typically 20 to 30% too narrow, by our tests."], "caution": "Some of these results are doubtful; see the notes after them.", "structure": {"cell": {"a": 6.074, "b": 6.159, "c": 12.189}, "sites": [["Ir", "8c", 0.0102, 0.1755, 0.1202], ["Sb", "8c", 0.118, 0.061, 0.3203], ["S", "8c", 0.1226, 0.6905, 0.5675]], "relaxed_in": "r²SCAN", "starting_structure": "a guess, made by putting other elements into another crystal's structure, and relaxing or resizing it with learned potentials"}, "values": {"host_band_gap_eV": 2.08, "stable_charges": [1, 0], "further_charges_may_be_stable": true, "transition_levels": [{"charges": "+1/0", "above_valence_band_eV": 1.97, "below_conduction_band_eV": 0.12, "kind": "probably a shallow donor"}], "formation_energy_with_fermi_level_at_valence_band_top_eV": {"+1": 0.54, "0": 2.51}, "formation_energy_with_fermi_level_in_mid_gap_eV": 1.59, "growth_for_these_energies": {"favours_the_defect": "most", "chemical_potentials_from_elements_at_0_K_eV": {"Br": -1.08, "S": -1.1}, "in_equilibrium_with": ["Br₂ gas at 1000 K and 1 bar", "elemental Ir", "solid IrSb₂ from the Materials Project"]}, "unpaired_electrons": {"+1": 0, "0": 1}}, "ground_state": {"method": "r²SCAN", "program": "our DFT code", "energy_above_hull_meV_per_atom": 0, "magnetic_order": "none"}, "notes_on_the_results": {"notes": ["Aligned by the mean electrostatic potential, HSE06's valence-band top lies 0.47 eV below r²SCAN's, and its conduction-band bottom 0.20 eV above r²SCAN's, whose gap is 1.42 eV with the supercell's settings. These values leave out spin–orbit coupling, which hardly changes the ground state's gap. Unless it is said below, a deep level stays put while those edges move, so its depth changes by that edge's shift.", "At a charge of 0 the electron has a wide orbital made of the band's own states, so that electron's energy is counted from the conduction-band bottom, and moves with it from r²SCAN to HSE06.", "At a charge of +1, it has 3 Ir at 2.55 Å and 1 Sb at 2.70 Å, where S had 3 Ir at 2.43 to 2.46 Å and 1 Sb at 2.52 Å. At a charge of 0, with one unpaired electron, it has 3 Ir at 2.54 to 2.60 Å and 1 Sb at 2.69 Å, where S had 3 Ir at 2.43 to 2.46 Å and 1 Sb at 2.52 Å.", "This method has missed carriers that trap themselves on low-spin Co in its oxides, so it may miss one on Ir here, and a level near a band edge may in truth be deeper. At a charge of −1 the extra electrons spread widely from each of the search's usual starting structures that settled in PBEsol, whose conduction band lies too low. So four distorted starting structures were relaxed again at a k-point where that band lies 0.15 eV higher. None gave a settled structure with those electrons localised in the gap. A DX centre isn't ruled out.", "With the Fermi level at the valence-band top, the formation energy is 4.65 eV at a charge of −1. By these runs that charge is never stable, and in a larger cell the defect may not keep it.", "The level (+1/0) is probably shallow, since nearly all of its depth is the correction for the cell's size. Only the nearest neighbours are listed, so longer bonds may be left out.", "Another form of this crystal is 4 meV per atom lower, so this one may be unstable to a distortion that this supercell can't hold."], "on_the_method": {"known_error": "Twenty donors' levels were 0.15 eV from measured ones on average, but the seven deeper than 0.1 eV were 0.4 off and the worst 1.4; formation energies were 0.5 eV off for Schottky and Frenkel pairs, nearly all in halides, and a like calculation of neutral oxygen vacancies was 0.8 eV off."}}, "run_times": {"this_property": ["Our DFT code, r²SCAN single point (24 atoms, 24 k-points): 16 s on 4 vCPUs (AMD EPYC).", "Our DFT code, HSE06 single point with band energies (24 atoms, 75 k-points, bands at 6 k-points): 7.0 min on 32 vCPUs (AMD EPYC).", "Our DFT code, r²SCAN single point with band energies (24 atoms, 75 k-points, bands at 4 k-points): 9 s on 16 vCPUs (AMD EPYC).", "Our DFT code, r²SCAN DFPT Γ-point phonons, permittivity and Born charges with their ground state (24 atoms, 48 k-points, further k-points of its own for the field's response): 2.7 min on 16 vCPUs (AMD EPYC).", "pydefect, finite-size charge corrections, 10 runs: 2 to 3 s each on 4 vCPUs, summing to 21 s.", "Its runs, timed or not, include those on the perfect crystal, and any on an element, but not those behind its hull of competing phases."]}}